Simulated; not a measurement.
{"formula": "MnCoNi2", "space_group": "I4/mmm", "property": "magnetocrystalline anisotropy and orbital moments", "method": {"name": "r²SCAN with spin–orbit coupling, in the projected form, by second variation, summed by tetrahedra", "program": "dft", "known_error": "On 20 ferromagnetic metals in our tests, given their measured structures and orders, it had the measured easy direction for 16 and the anisotropy constant within a factor of two for 10, but another order can reverse its sign. r²SCAN has no unique form for spins that can tilt. On 60 random magnets with small cells, in the DFT code but with smearing, older PAW data and coarser k-meshes, the spin–orbit part in its multicollinear form, which we trust less, differed from the projected form's by a median of 21%, and had the other sign for 6. In the projected form, second variation came within 10% of self-consistent runs for 56 of the 58 of those that had both."}, "notes": ["The anisotropy field is 2K/M, the magnetic hardness is √(K/μ₀M²), and the bound on the energy product is for a coercivity as large as that field.", "The anisotropy is for 0 K, and includes the dipolar energy. We haven't tested the orbital moments against measurements.", "The remaining notes are on the crystal's structure and ground state.", "r²SCAN puts the magnetic metals Cr, Fe and Co too low in energy beside many of their compounds, so one that has been made can seem unstable, most of all where that element is among its competing phases.", "r²SCAN can give a metal moments that are too large, or that the real one lacks, and can choose the wrong order."], "structure": {"cell": {"a": 3.617, "c": 6.951}, "sites": [["Mn", "2a", 0, 0, 0], ["Co", "2b", 0, 0, 0.5], ["Ni", "4d", 0, 0.5, 0.25]], "relaxed_in": "r²SCAN", "starting_structure": "a calculated one from the Alexandria database"}, "values": {"anisotropy_constant_MJ_per_m3": 1.07, "anisotropy_energy_meV_per_magnetic_atom": 0.076, "easy_axis": "c", "direction_is_clear_of_the_k_point_error": true, "anisotropy_field_T": 1.5, "magnetic_hardness_parameter": 0.66, "bound_on_the_energy_product_kJ_per_m3": 614, "spin_magnetisation_T": 1.76, "orbital_moments_μB": {"spins along c": {"Mn": 0.013, "Co": 0.076, "Ni": 0.04}, "spins along a": {"Mn": 0.013, "Co": 0.079, "Ni": 0.044}}}, "ground_state": {"method": "r²SCAN", "program": "dft", "energy_above_hull_meV_per_atom": 84, "magnetic_order": "ferromagnetic"}, "notes_on_the_results": {"notes": ["Spin–orbit coupling is added to the collinear state by second variation. In r²SCAN the spin moments within atomic spheres are Mn 3.49, Co 2.06, Ni 0.77 μB. The magnetic atoms are taken to be those of Mn, Co and Ni.", "The easy axis is c. Spins at right angles to it, along a, cost 0.076 meV per magnetic atom more, so K = 1.07 MJ/m³, to within about 0.02 from the k-points and how they are summed.", "In meV per magnetic atom, the energy along a less that along c is made of +0.087 from spin–orbit coupling in second variation with smearing, +0.001 from removing the smearing and −0.013 from the dipolar fields between the atoms (without a sample's shape). Half the change in each element's spin–orbit energy is Mn −0.011, Co +0.084, Ni +0.013. That splits what two elements cause together equally between them, and would add up to the first part if second order were exact.", "Orbital moments are means over a site's atoms, projected on orthogonalised (Löwdin) atomic orbitals, in second variation, and positive where parallel to the atom's spin.", "The dipolar part is summed over the spin density of the run without spin–orbit coupling. It leaves out each atom's field on itself, taking an atom to be all the points that lie nearest to it.", "In its projected form, r²SCAN sees the spin density only along the direction that is being tested, so a tilt of the spins away from that direction has no exchange field.", "The finest k-mesh has 6,912 points. The directions' energies are summed on it by tetrahedra, which have no smearing but converge more slowly with the k-mesh. The density, the spin and orbital moments and the elements' shares have a Gaussian smearing of 0.1 eV. The PAW data and the cutoff, of 561 eV, are the defaults of the DFT code."]}, "run_times": {"this_property": ["r²SCAN single point (4 atoms, 864 k-points, spin-polarised): 12 s on 4 vCPUs (Intel Xeon).", "NumPy and SciPy, dipolar sum over the spin density: 2 s on 4 vCPUs (Intel Xeon).", "r²SCAN single point with force-theorem magnetic anisotropy, continued from the converged state (4 atoms, 864 k-points, 6,912-point k-mesh for the non-self-consistent bands, spin-polarised): 72 s on 4 vCPUs (Intel Xeon).", "Together these used 5.7 vCPU-minutes."]}}